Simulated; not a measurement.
{"material": "amorphous Y₀.₆Al₀.₄O₁.₀₉N₀.₂₇ on GaN", "family": "amorphous insulators on GaN and silicon carbide", "design": {"channel": "GaN", "host": "Y", "guest": "Al", "share": 0.4, "nitrogen": 0.2}, "what": "one periodic stack of amorphous Y₀.₆Al₀.₄O₁.₀₉N₀.₂₇ and GaN(0001), with two interfaces", "formula": "Al20Ga120Y30H18N136O60", "method": "Quenched from the melt with the learned potential PET-MAD, and partly relaxed in r²SCAN with the channel's inner planes held. The barriers use this stack's line-up, HSE06 edges for the channel, and dielectric-dependent PBE0 edges for the vibrating glass. The channel is two mirrored halves, whose backs are capped with hydrogen and face each other across a gap.", "check_against_measurements": {"summary": "Barriers for holes were compared with 18 photoemission values from three groups, mostly of simple oxides on GaN. A change of insulator within one group's values was 0.63 eV off, against 1.03 eV for predicting no change, but among the metal oxides alone it was hardly better than predicting no change. Barriers for electrons failed the same check (1.6 eV off, no better than no change), and oxynitrides, the interface's own dipole and the other properties are unchecked.", "properties": {"barrier for holes": {"bar": "missed, with an error in a change of 0.63 eV, where 0.5 was allowed and predicting no change gives 1.03", "least_change_taken_as_resolved": "0.65 eV"}}, "failed": {"barrier for electrons": "an error in a change of 1.63 eV, against a bar of 0.50 and 1.60 for predicting no change"}}, "known_limit": "Against 12 measured cases on GaN and SiC, ten of this method's conduction edges were within about 0.8 eV, as often high as low. MgO's was about 3 eV too low, and that of an oxide of Al and Ti 1.5 eV too high. So a change in the barrier for electrons between insulators was no better than predicting none.", "caveats": ["By our own rule, a cell is partly crystallised if its cations' strongest Bragg peak is over half a perfect crystal's. Glassy ones have 0.15 to 0.4 of it, and some lie between.", "The hybrid's gaps of these glasses can miss those of real films by about 2 eV either way. Silica's is 9.9 eV against a measured 8.9 (Afanas'ev and Stesmans, 2000), and MgO's barriers on GaN are 2.3 eV for holes and 0.1 for electrons, against a measured 1.2 and 2.8 (Supardan and colleagues, 2019)."], "quench_ps": 13.8, "partly_crystallised": false, "strongest_bragg_peak_of_the_cations": 0.223, "barriers_ev": {"electrons": 1.323, "holes": 0.245}, "r2scan_gap_at_one_k_point_ev": 1.204, "largest_force_left_ev_angstrom": 0.064, "structure_from_learned_potential": {"lattice_angstrom": [[9.567, 5.524, 0.0], [-9.567, 5.524, 0.0], [0.0, 0.0, 47.765]], "sites_fractional": [["Ga", 0.999, 0.4983, 0.5868], ["Ga", 0.1693, 0.8363, 0.5896], ["Ga", 0.0068, 0.0029, 0.5857], ["Ga", 0.1658, 0.3284, 0.5872], ["Ga", 0.3291, 0.6626, 0.5875], ["Ga", 0.3294, 0.1649, 0.588], ["Ga", 0.4988, 0.4973, 0.5804], ["Ga", 0.6689, 0.8391, 0.5853], ["Ga", 0.4981, 0.9987, 0.5878], ["Ga", 0.6627, 0.3361, 0.5934], ["Ga", 0.8388, 0.666, 0.5892], ["Ga", 0.8333, 0.1665, 0.5802], ["N", 0.1657, 0.6666, 0.5742], ["N", 0.3326, 0.9995, 0.5741], ["N", 0.1694, 0.1676, 0.5722], ["N", 0.3332, 0.5001, 0.573], ["N", 0.4966, 0.8307, 0.5742], ["N", 0.4983, 0.3305, 0.5736], ["N", 0.6699, 0.6676, 0.5755], ["N", 0.8376, 0.0018, 0.5721], ["N", 0.6657, 0.169, 0.5752], ["N", 0.8296, 0.4963, 0.5756], ["N", 0.0004, 0.831, 0.574], ["N", 0.9995, 0.3342, 0.5728], ["Ga", 0.1666, 0.6676, 0.5334], ["Ga", 0.3322, 0.9993, 0.5335], ["Ga", 0.1678, 0.167, 0.5324], ["Ga", 0.332, 0.5002, 0.5321], ["Ga", 0.4985, 0.833, 0.5331], ["Ga", 0.4996, 0.3306, 0.5327], ["Ga", 0.6691, 0.6678, 0.5327], ["Ga", 0.8347, 0.9997, 0.5315], ["Ga", 0.6645, 0.1675, 0.5332], ["Ga", 0.8319, 0.4987, 0.5341], ["Ga", 0.0008, 0.8325, 0.5334], ["Ga", 0.0015, 0.3351, 0.532], ["N", 0.0, 0.5, 0.5196], ["N", 0.1667, 0.8333, 0.5196], ["N", 0.0, 0.0, 0.5196], ["N", 0.1667, 0.3333, 0.5196], ["N", 0.3333, 0.6667, 0.5196], ["N", 0.3333, 0.1667, 0.5196], ["N", 0.5, 0.5, 0.5196], ["N", 0.6667, 0.8333, 0.5196], ["N", 0.5, 0.0, 0.5196], ["N", 0.6667, 0.3333, 0.5196], ["N", 0.8333, 0.6667, 0.5196], ["N", 0.8333, 0.1667, 0.5196], ["Ga", 0.0, 0.5, 0.4787], ["Ga", 0.1667, 0.8333, 0.4787], ["Ga", 0.0, 0.0, 0.4787], ["Ga", 0.1667, 0.3333, 0.4787], ["Ga", 0.3333, 0.6667, 0.4787], ["Ga", 0.3333, 0.1667, 0.4787], ["Ga", 0.5, 0.5, 0.4787], ["Ga", 0.6667, 0.8333, 0.4787], ["Ga", 0.5, 0.0, 0.4787], ["Ga", 0.6667, 0.3333, 0.4787], ["Ga", 0.8333, 0.6667, 0.4787], ["Ga", 0.8333, 0.1667, 0.4787], ["N", 0.1667, 0.6667, 0.4653], ["N", 0.3333, 1.0, 0.4653], ["N", 0.1667, 0.1667, 0.4653], ["N", 0.3333, 0.5, 0.4653], ["N", 0.5, 0.8333, 0.4653], ["N", 0.5, 0.3333, 0.4653], ["N", 0.6667, 0.6667, 0.4653], ["N", 0.8333, 1.0, 0.4653], ["N", 0.6667, 0.1667, 0.4653], ["N", 0.8333, 0.5, 0.4653], ["N", 0.0, 0.8333, 0.4653], ["N", 1.0, 0.3333, 0.4653], ["Ga", 0.1667, 0.6667, 0.4243], ["Ga", 0.3333, 1.0, 0.4243], ["Ga", 0.1667, 0.1667, 0.4243], ["Ga", 0.3333, 0.5, 0.4243], ["Ga", 0.5, 0.8333, 0.4243], ["Ga", 0.5, 0.3333, 0.4243], ["Ga", 0.6667, 0.6667, 0.4243], ["Ga", 0.8333, 1.0, 0.4243], ["Ga", 0.6667, 0.1667, 0.4243], ["Ga", 0.8333, 0.5, 0.4243], ["Ga", 0.0, 0.8333, 0.4243], ["Ga", 1.0, 0.3333, 0.4243], ["N", 0.0, 0.5, 0.4109], ["N", 0.1667, 0.8333, 0.4109], ["N", 0.0, 0.0, 0.4109], ["N", 0.1667, 0.3333, 0.4109], ["N", 0.3333, 0.6667, 0.4109], ["N", 0.3333, 0.1667, 0.4109], ["N", 0.5, 0.5, 0.4109], ["N", 0.6667, 0.8333, 0.4109], ["N", 0.5, 0.0, 0.4109], ["N", 0.6667, 0.3333, 0.4109], ["N", 0.8333, 0.6667, 0.4109], ["N", 0.8333, 0.1667, 0.4109], ["Ga", 0.0, 0.5, 0.3699], ["Ga", 0.1667, 0.8333, 0.3699], ["Ga", 0.0, 0.0, 0.3699], ["Ga", 0.1667, 0.3333, 0.3699], ["Ga", 0.3333, 0.6667, 0.3699], ["Ga", 0.3333, 0.1667, 0.3699], ["Ga", 0.5, 0.5, 0.3699], ["Ga", 0.6667, 0.8333, 0.3699], ["Ga", 0.5, 0.0, 0.3699], ["Ga", 0.6667, 0.3333, 0.3699], ["Ga", 0.8333, 0.6667, 0.3699], ["Ga", 0.8333, 0.1667, 0.3699], ["N", 0.1667, 0.6667, 0.3565], ["N", 0.3333, 1.0, 0.3565], ["N", 0.1667, 0.1667, 0.3565], ["N", 0.3333, 0.5, 0.3565], ["N", 0.5, 0.8333, 0.3565], ["N", 0.5, 0.3333, 0.3565], ["N", 0.6667, 0.6667, 0.3565], ["N", 0.8333, 1.0, 0.3565], ["N", 0.6667, 0.1667, 0.3565], ["N", 0.8333, 0.5, 0.3565], ["N", 0.0, 0.8333, 0.3565], ["N", 1.0, 0.3333, 0.3565], ["H", 0.3333, 1.0, 0.3352], ["H", 0.1667, 0.1667, 0.3352], ["H", 0.3333, 0.5, 0.3352], ["H", 0.5, 0.8333, 0.3352], ["H", 0.6667, 0.6667, 0.3352], ["H", 0.6667, 0.1667, 0.3352], ["H", 0.8333, 0.5, 0.3352], ["H", 0.0, 0.8333, 0.3352], ["H", 1.0, 0.3333, 0.3352], ["Ga", 0.0032, 0.5028, 0.0016], ["Ga", 0.1652, 0.8364, 0.9947], ["Ga", 0.9934, 0.9937, 0.0006], ["Ga", 0.1664, 0.3273, 0.9985], ["Ga", 0.3315, 0.6676, 0.9985], ["Ga", 0.337, 0.1662, 1.0], ["Ga", 0.4999, 0.5042, 0.9977], ["Ga", 0.6689, 0.8363, 1.0], ["Ga", 0.4999, 0.9965, 0.0029], ["Ga", 0.6624, 0.333, 0.0006], ["Ga", 0.8319, 0.6628, 0.0019], ["Ga", 0.8331, 0.1713, 0.9994], ["N", 0.1675, 0.672, 0.0126], ["N", 0.3311, 0.9978, 0.0131], ["N", 0.1656, 0.161, 0.0121], ["N", 0.3307, 0.4978, 0.0121], ["N", 0.4995, 0.8297, 0.0141], ["N", 0.4972, 0.3374, 0.0131], ["N", 0.6654, 0.6663, 0.0137], ["N", 0.8336, 0.0053, 0.0135], ["N", 0.6665, 0.1673, 0.0143], ["N", 0.8328, 0.4969, 0.014], ["N", 0.9999, 0.8312, 0.0133], ["N", 0.0029, 0.3337, 0.0128], ["Ga", 0.1677, 0.6688, 0.0536], ["Ga", 0.3318, 0.9989, 0.054], ["Ga", 0.1667, 0.1661, 0.0538], ["Ga", 0.3333, 0.4999, 0.0534], ["Ga", 0.4998, 0.8321, 0.0546], ["Ga", 0.4996, 0.3344, 0.0541], ["Ga", 0.6659, 0.6662, 0.0543], ["Ga", 0.8332, 0.0008, 0.0543], ["Ga", 0.6672, 0.167, 0.0547], ["Ga", 0.8333, 0.4995, 0.0548], ["Ga", 0.0013, 0.8332, 0.054], ["Ga", 0.0006, 0.3331, 0.0541], ["N", 0.0, 0.5, 0.0678], ["N", 0.1667, 0.8333, 0.0678], ["N", 0.0, 0.0, 0.0678], ["N", 0.1667, 0.3333, 0.0678], ["N", 0.3333, 0.6667, 0.0678], ["N", 0.3333, 0.1667, 0.0678], ["N", 0.5, 0.5, 0.0678], ["N", 0.6667, 0.8333, 0.0678], ["N", 0.5, 0.0, 0.0678], ["N", 0.6667, 0.3333, 0.0678], ["N", 0.8333, 0.6667, 0.0678], ["N", 0.8333, 0.1667, 0.0678], ["Ga", 0.0, 0.5, 0.1087], ["Ga", 0.1667, 0.8333, 0.1087], ["Ga", 0.0, 0.0, 0.1087], ["Ga", 0.1667, 0.3333, 0.1087], ["Ga", 0.3333, 0.6667, 0.1087], ["Ga", 0.3333, 0.1667, 0.1087], ["Ga", 0.5, 0.5, 0.1087], ["Ga", 0.6667, 0.8333, 0.1087], ["Ga", 0.5, 0.0, 0.1087], ["Ga", 0.6667, 0.3333, 0.1087], ["Ga", 0.8333, 0.6667, 0.1087], ["Ga", 0.8333, 0.1667, 0.1087], ["N", 0.1667, 0.6667, 0.1222], ["N", 0.3333, 1.0, 0.1222], ["N", 0.1667, 0.1667, 0.1222], ["N", 0.3333, 0.5, 0.1222], ["N", 0.5, 0.8333, 0.1222], ["N", 0.5, 0.3333, 0.1222], ["N", 0.6667, 0.6667, 0.1222], ["N", 0.8333, 1.0, 0.1222], ["N", 0.6667, 0.1667, 0.1222], ["N", 0.8333, 0.5, 0.1222], ["N", 0.0, 0.8333, 0.1222], ["N", 1.0, 0.3333, 0.1222], ["Ga", 0.1667, 0.6667, 0.1631], ["Ga", 0.3333, 1.0, 0.1631], ["Ga", 0.1667, 0.1667, 0.1631], ["Ga", 0.3333, 0.5, 0.1631], ["Ga", 0.5, 0.8333, 0.1631], ["Ga", 0.5, 0.3333, 0.1631], ["Ga", 0.6667, 0.6667, 0.1631], ["Ga", 0.8333, 1.0, 0.1631], ["Ga", 0.6667, 0.1667, 0.1631], ["Ga", 0.8333, 0.5, 0.1631], ["Ga", 0.0, 0.8333, 0.1631], ["Ga", 1.0, 0.3333, 0.1631], ["N", 0.0, 0.5, 0.1765], ["N", 0.1667, 0.8333, 0.1765], ["N", 0.0, 0.0, 0.1765], ["N", 0.1667, 0.3333, 0.1765], ["N", 0.3333, 0.6667, 0.1765], ["N", 0.3333, 0.1667, 0.1765], ["N", 0.5, 0.5, 0.1765], ["N", 0.6667, 0.8333, 0.1765], ["N", 0.5, 0.0, 0.1765], ["N", 0.6667, 0.3333, 0.1765], ["N", 0.8333, 0.6667, 0.1765], ["N", 0.8333, 0.1667, 0.1765], ["Ga", 0.0, 0.5, 0.2175], ["Ga", 0.1667, 0.8333, 0.2175], ["Ga", 0.0, 0.0, 0.2175], ["Ga", 0.1667, 0.3333, 0.2175], ["Ga", 0.3333, 0.6667, 0.2175], ["Ga", 0.3333, 0.1667, 0.2175], ["Ga", 0.5, 0.5, 0.2175], ["Ga", 0.6667, 0.8333, 0.2175], ["Ga", 0.5, 0.0, 0.2175], ["Ga", 0.6667, 0.3333, 0.2175], ["Ga", 0.8333, 0.6667, 0.2175], ["Ga", 0.8333, 0.1667, 0.2175], ["N", 0.1667, 0.6667, 0.2309], ["N", 0.3333, 1.0, 0.2309], ["N", 0.1667, 0.1667, 0.2309], ["N", 0.3333, 0.5, 0.2309], ["N", 0.5, 0.8333, 0.2309], ["N", 0.5, 0.3333, 0.2309], ["N", 0.6667, 0.6667, 0.2309], ["N", 0.8333, 1.0, 0.2309], ["N", 0.6667, 0.1667, 0.2309], ["N", 0.8333, 0.5, 0.2309], ["N", 0.0, 0.8333, 0.2309], ["N", 1.0, 0.3333, 0.2309], ["H", 0.3333, 1.0, 0.2523], ["H", 0.1667, 0.1667, 0.2523], ["H", 0.3333, 0.5, 0.2523], ["H", 0.5, 0.8333, 0.2523], ["H", 0.6667, 0.6667, 0.2523], ["H", 0.6667, 0.1667, 0.2523], ["H", 0.8333, 0.5, 0.2523], ["H", 0.0, 0.8333, 0.2523], ["H", 1.0, 0.3333, 0.2523], ["O", 0.7721, 0.8739, 0.8649], ["Y", 0.2282, 0.8924, 0.6792], ["O", 0.8635, 0.4016, 0.7901], ["N", 0.8283, 0.4386, 0.9156], ["N", 0.163, 0.8419, 0.9547], ["Y", 0.3356, 0.8448, 0.9334], ["N", 0.5303, 0.7723, 0.9107], ["Al", 0.5105, 0.693, 0.9476], ["N", 0.9348, 0.0406, 0.6788], ["O", 0.0652, 0.449, 0.8608], ["Al", 0.0139, 0.6615, 0.6406], ["O", 0.1614, 0.3017, 0.9593], ["O", 0.9936, 0.4928, 0.9617], ["N", 0.154, 0.3313, 0.6248], ["Al", 0.7571, 0.576, 0.72], ["Al", 0.8173, 0.2649, 0.7649], ["Y", 0.0303, 0.3933, 0.8173], ["N", 0.3411, 0.6711, 0.9587], ["O", 0.7073, 0.9723, 0.8144], ["Al", 0.2958, 0.4825, 0.6937], ["O", 0.2878, 0.4774, 0.9002], ["N", 0.8125, 0.7453, 0.9118], ["Y", 0.0446, 0.5935, 0.765], ["Y", 0.5679, 0.0938, 0.8105], ["O", 0.4661, 0.7005, 0.8073], ["N", 0.6166, 0.3295, 0.6309], ["Al", 0.5079, 0.1591, 0.9501], ["Y", 0.6866, 0.9521, 0.7664], ["Al", 0.8258, 0.3535, 0.9488], ["O", 0.8623, 0.6708, 0.6289], ["Y", 0.5064, 0.8177, 0.6487], ["O", 0.5063, 0.0054, 0.9637], ["Y", 0.9929, 0.0428, 0.7988], ["O", 0.7996, 0.8242, 0.7803], ["Al", 0.7898, 0.0618, 0.6929], ["O", 0.1575, 0.8169, 0.628], ["O", 0.3216, 0.1477, 0.6265], ["N", 0.2844, 0.4082, 0.7283], ["Y", 0.6821, 0.018, 0.9337], ["O", 0.0197, 0.5121, 0.6265], ["O", 0.4323, 0.0965, 0.6741], ["O", 0.8164, 0.5793, 0.7549], ["O", 0.0586, 0.6638, 0.6756], ["O", 0.5775, 0.3977, 0.8876], ["O", 0.7859, 0.494, 0.6919], ["O", 0.204, 0.065, 0.7933], ["Y", 0.6207, 0.7486, 0.708], ["Y", 0.6521, 0.4894, 0.9303], ["Al", 0.4183, 0.3659, 0.7186], ["O", 0.9008, 0.1705, 0.7772], ["Y", 0.6061, 0.4792, 0.6646], ["N", 0.3375, 0.9072, 0.7197], ["Y", 0.3395, 0.2865, 0.8046], ["O", 0.0193, 0.0097, 0.6233], ["Al", 0.3556, 0.7554, 0.724], ["O", 0.5113, 0.5348, 0.9576], ["O", 0.793, 0.9769, 0.7255], ["O", 0.3653, 0.374, 0.6778], ["O", 0.3206, 0.69, 0.8596], ["O", 0.3891, 0.6723, 0.6927], ["O", 0.4134, 0.2115, 0.7297], ["O", 0.9692, 0.9694, 0.9612], ["Al", 0.4051, 0.6408, 0.8854], ["Y", 0.3681, 0.562, 0.7686], ["O", 0.5462, 0.6286, 0.8684], ["O", 0.9696, 0.8844, 0.8286], ["Y", 0.1427, 0.8413, 0.8168], ["O", 0.8278, 0.1984, 0.9599], ["N", 0.5817, 0.5284, 0.713], ["O", 0.2183, 0.6166, 0.7418], ["O", 0.6887, 0.8814, 0.6224], ["Al", 0.3365, 0.7295, 0.8223], ["Y", 0.0797, 0.2718, 0.7462], ["Y", 0.1615, 0.1826, 0.6525], ["O", 0.4912, 0.0012, 0.6263], ["Y", 0.6862, 0.2672, 0.8869], ["O", 0.37, 0.9052, 0.8191], ["N", 0.6547, 0.3263, 0.961], ["O", 0.1233, 0.9753, 0.7021], ["Y", 0.1739, 0.2928, 0.8723], ["N", 0.6783, 0.8378, 0.9604], ["O", 0.3633, 0.3604, 0.8473], ["Al", 0.8232, 0.8127, 0.9488], ["O", 0.6343, 0.6927, 0.6632], ["O", 0.0894, 0.7536, 0.8617], ["O", 0.1396, 0.4421, 0.6753], ["Y", 0.1576, 0.1135, 0.9396], ["O", 0.0246, 0.1934, 0.8349], ["O", 0.4913, 0.4625, 0.7792], ["Y", 0.987, 0.6596, 0.9319], ["O", 0.8261, 0.6618, 0.9627], ["Al", 0.1385, 0.627, 0.8717], ["Y", 0.8142, 0.0857, 0.8548], ["Y", 0.6768, 0.7566, 0.8245], ["O", 0.6151, 0.9356, 0.6847], ["O", 0.7179, 0.2094, 0.8438], ["O", 0.5228, 0.1005, 0.9161], ["Y", 0.6738, 0.4484, 0.793], ["O", 0.6652, 0.5473, 0.8311], ["O", 0.0453, 0.0542, 0.7463], ["O", 0.5159, 0.2532, 0.8075], ["Al", 0.8884, 0.767, 0.7588], ["N", 0.1099, 0.0946, 0.8943], ["O", 0.1671, 0.655, 0.9088], ["Y", 0.1754, 0.4827, 0.938], ["O", 0.057, 0.8038, 0.7688], ["N", 0.6369, 0.1268, 0.7613], ["O", 0.5034, 0.7718, 0.7441], ["Y", 0.8434, 0.8625, 0.6471], ["O", 0.3186, 0.6416, 0.6268], ["O", 0.7774, 0.2124, 0.6942], ["N", 0.1591, 0.6312, 0.8054], ["O", 0.9462, 0.3774, 0.7388], ["O", 0.3577, 0.1659, 0.96], ["O", 0.8538, 0.7749, 0.7215], ["Al", 0.6758, 0.762, 0.8928], ["Y", 0.2298, 0.0131, 0.745], ["Al", 0.1628, 0.4848, 0.6388], ["O", 0.7803, 0.1299, 0.8964], ["Al", 0.5384, 0.4669, 0.8588], ["O", 0.185, 0.36, 0.787], ["Y", 0.543, 0.1143, 0.7141], ["Al", 0.9625, 0.971, 0.7129], ["Y", 0.9424, 0.4312, 0.6933], ["Y", 0.983, 0.8835, 0.8755], ["Al", 0.4777, 0.1499, 0.6398]]}, "structure_after_r2scan": {"lattice_angstrom": [[9.567, 5.524, 0.0], [-9.567, 5.524, 0.0], [0.0, 0.0, 47.765]], "sites_fractional": [["Ga", 0.9999, 0.499, 0.5873], ["Ga", 0.1702, 0.8369, 0.5898], ["Ga", 0.0075, 0.0034, 0.5863], ["Ga", 0.1664, 0.329, 0.5879], ["Ga", 0.3298, 0.6634, 0.588], ["Ga", 0.3302, 0.1653, 0.5884], ["Ga", 0.4994, 0.4975, 0.5812], ["Ga", 0.6697, 0.84, 0.5859], ["Ga", 0.4987, 0.9997, 0.5884], ["Ga", 0.6632, 0.3372, 0.5938], ["Ga", 0.8398, 0.6668, 0.5896], ["Ga", 0.834, 0.1671, 0.5811], ["N", 0.1666, 0.6672, 0.5743], ["N", 0.3335, 0.0, 0.5743], ["N", 0.17, 0.1682, 0.5726], ["N", 0.334, 0.501, 0.5734], ["N", 0.4974, 0.8317, 0.5745], ["N", 0.4988, 0.3309, 0.5737], ["N", 0.6708, 0.6683, 0.5757], ["N", 0.8385, 0.0026, 0.5725], ["N", 0.6664, 0.1692, 0.5754], ["N", 0.831, 0.4974, 0.5757], ["N", 0.0013, 0.8319, 0.5742], ["N", 0.0001, 0.3349, 0.5732], ["Ga", 0.1667, 0.6677, 0.5336], ["Ga", 0.3323, 0.9994, 0.5337], ["Ga", 0.1679, 0.1671, 0.5328], ["Ga", 0.3321, 0.5003, 0.5325], ["Ga", 0.4984, 0.8331, 0.5334], ["Ga", 0.4996, 0.3307, 0.533], ["Ga", 0.6691, 0.6678, 0.533], ["Ga", 0.835, 0.0, 0.5319], ["Ga", 0.6647, 0.1675, 0.5336], ["Ga", 0.8321, 0.4989, 0.5344], ["Ga", 0.0009, 0.8327, 0.5336], ["Ga", 0.0014, 0.3351, 0.5323], ["N", 0.0, 0.5, 0.5196], ["N", 0.1667, 0.8333, 0.5196], ["N", 0.0, 0.0, 0.5196], ["N", 0.1667, 0.3333, 0.5196], ["N", 0.3333, 0.6667, 0.5196], ["N", 0.3333, 0.1667, 0.5196], ["N", 0.5, 0.5, 0.5196], ["N", 0.6667, 0.8333, 0.5196], ["N", 0.5, 0.0, 0.5196], ["N", 0.6667, 0.3333, 0.5196], ["N", 0.8333, 0.6667, 0.5196], ["N", 0.8333, 0.1667, 0.5196], ["Ga", 0.0, 0.5, 0.4787], ["Ga", 0.1667, 0.8333, 0.4787], ["Ga", 0.0, 0.0, 0.4787], ["Ga", 0.1667, 0.3333, 0.4787], ["Ga", 0.3333, 0.6667, 0.4787], ["Ga", 0.3333, 0.1667, 0.4787], ["Ga", 0.5, 0.5, 0.4787], ["Ga", 0.6667, 0.8333, 0.4787], ["Ga", 0.5, 0.0, 0.4787], ["Ga", 0.6667, 0.3333, 0.4787], ["Ga", 0.8333, 0.6667, 0.4787], ["Ga", 0.8333, 0.1667, 0.4787], ["N", 0.1667, 0.6667, 0.4653], ["N", 0.3333, 1.0, 0.4653], ["N", 0.1667, 0.1667, 0.4653], ["N", 0.3333, 0.5, 0.4653], ["N", 0.5, 0.8333, 0.4653], ["N", 0.5, 0.3333, 0.4653], ["N", 0.6667, 0.6667, 0.4653], ["N", 0.8333, 1.0, 0.4653], ["N", 0.6667, 0.1667, 0.4653], ["N", 0.8333, 0.5, 0.4653], ["N", 0.0, 0.8333, 0.4653], ["N", 1.0, 0.3333, 0.4653], ["Ga", 0.1667, 0.6667, 0.4243], ["Ga", 0.3333, 1.0, 0.4243], ["Ga", 0.1667, 0.1667, 0.4243], ["Ga", 0.3333, 0.5, 0.4243], ["Ga", 0.5, 0.8333, 0.4243], ["Ga", 0.5, 0.3333, 0.4243], ["Ga", 0.6667, 0.6667, 0.4243], ["Ga", 0.8333, 1.0, 0.4243], ["Ga", 0.6667, 0.1667, 0.4243], ["Ga", 0.8333, 0.5, 0.4243], ["Ga", 0.0, 0.8333, 0.4243], ["Ga", 1.0, 0.3333, 0.4243], ["N", 0.0, 0.5, 0.4109], ["N", 0.1667, 0.8333, 0.4109], ["N", 0.0, 0.0, 0.4109], ["N", 0.1667, 0.3333, 0.4109], ["N", 0.3333, 0.6667, 0.4109], ["N", 0.3333, 0.1667, 0.4109], ["N", 0.5, 0.5, 0.4109], ["N", 0.6667, 0.8333, 0.4109], ["N", 0.5, 0.0, 0.4109], ["N", 0.6667, 0.3333, 0.4109], ["N", 0.8333, 0.6667, 0.4109], ["N", 0.8333, 0.1667, 0.4109], ["Ga", 0.0, 0.5, 0.3699], ["Ga", 0.1667, 0.8333, 0.3699], ["Ga", 0.0, 0.0, 0.3699], ["Ga", 0.1667, 0.3333, 0.3699], ["Ga", 0.3333, 0.6667, 0.3699], ["Ga", 0.3333, 0.1667, 0.3699], ["Ga", 0.5, 0.5, 0.3699], ["Ga", 0.6667, 0.8333, 0.3699], ["Ga", 0.5, 0.0, 0.3699], ["Ga", 0.6667, 0.3333, 0.3699], ["Ga", 0.8333, 0.6667, 0.3699], ["Ga", 0.8333, 0.1667, 0.3699], ["N", 0.1667, 0.6667, 0.3565], ["N", 0.3333, 1.0, 0.3565], ["N", 0.1667, 0.1667, 0.3565], ["N", 0.3333, 0.5, 0.3565], ["N", 0.5, 0.8333, 0.3565], ["N", 0.5, 0.3333, 0.3565], ["N", 0.6667, 0.6667, 0.3565], ["N", 0.8333, 1.0, 0.3565], ["N", 0.6667, 0.1667, 0.3565], ["N", 0.8333, 0.5, 0.3565], ["N", 0.0, 0.8333, 0.3565], ["N", 1.0, 0.3333, 0.3565], ["H", 0.3333, 1.0, 0.3352], ["H", 0.1667, 0.1667, 0.3352], ["H", 0.3333, 0.5, 0.3352], ["H", 0.5, 0.8333, 0.3352], ["H", 0.6667, 0.6667, 0.3352], ["H", 0.6667, 0.1667, 0.3352], ["H", 0.8333, 0.5, 0.3352], ["H", 0.0, 0.8333, 0.3352], ["H", 1.0, 0.3333, 0.3352], ["Ga", 0.0029, 0.5031, 0.0017], ["Ga", 0.1654, 0.8355, 0.9952], ["Ga", 0.9938, 0.9939, 0.0008], ["Ga", 0.1665, 0.3284, 0.9989], ["Ga", 0.3317, 0.6676, 0.9987], ["Ga", 0.3371, 0.1663, 0.0002], ["Ga", 0.5004, 0.5048, 0.998], ["Ga", 0.6693, 0.8368, 0.0001], ["Ga", 0.5, 0.9969, 0.0029], ["Ga", 0.6622, 0.3332, 0.0008], ["Ga", 0.8322, 0.6632, 0.002], ["Ga", 0.8331, 0.1717, 0.9995], ["N", 0.1677, 0.6712, 0.0129], ["N", 0.3318, 0.9985, 0.0134], ["N", 0.1659, 0.1615, 0.0122], ["N", 0.3313, 0.498, 0.0123], ["N", 0.4999, 0.8304, 0.0141], ["N", 0.497, 0.3378, 0.0133], ["N", 0.6661, 0.6668, 0.0138], ["N", 0.8343, 0.0061, 0.0135], ["N", 0.6665, 0.1674, 0.0144], ["N", 0.8328, 0.4974, 0.0141], ["N", 1.0, 0.8316, 0.0135], ["N", 0.0028, 0.334, 0.0131], ["Ga", 0.1677, 0.6687, 0.0537], ["Ga", 0.3319, 0.999, 0.054], ["Ga", 0.1667, 0.1661, 0.0538], ["Ga", 0.3334, 0.5, 0.0534], ["Ga", 0.4998, 0.8323, 0.0545], ["Ga", 0.4995, 0.3346, 0.0541], ["Ga", 0.6659, 0.6662, 0.0543], ["Ga", 0.8332, 0.001, 0.0543], ["Ga", 0.6671, 0.1669, 0.0547], ["Ga", 0.8332, 0.4996, 0.0547], ["Ga", 0.0012, 0.8331, 0.054], ["Ga", 0.0005, 0.3331, 0.0541], ["N", 0.0, 0.5, 0.0678], ["N", 0.1667, 0.8333, 0.0678], ["N", 0.0, 0.0, 0.0678], ["N", 0.1667, 0.3333, 0.0678], ["N", 0.3333, 0.6667, 0.0678], ["N", 0.3333, 0.1667, 0.0678], ["N", 0.5, 0.5, 0.0678], ["N", 0.6667, 0.8333, 0.0678], ["N", 0.5, 0.0, 0.0678], ["N", 0.6667, 0.3333, 0.0678], ["N", 0.8333, 0.6667, 0.0678], ["N", 0.8333, 0.1667, 0.0678], ["Ga", 0.0, 0.5, 0.1087], ["Ga", 0.1667, 0.8333, 0.1087], ["Ga", 0.0, 0.0, 0.1087], ["Ga", 0.1667, 0.3333, 0.1087], ["Ga", 0.3333, 0.6667, 0.1087], ["Ga", 0.3333, 0.1667, 0.1087], ["Ga", 0.5, 0.5, 0.1087], ["Ga", 0.6667, 0.8333, 0.1087], ["Ga", 0.5, 0.0, 0.1087], ["Ga", 0.6667, 0.3333, 0.1087], ["Ga", 0.8333, 0.6667, 0.1087], ["Ga", 0.8333, 0.1667, 0.1087], ["N", 0.1667, 0.6667, 0.1222], ["N", 0.3333, 1.0, 0.1222], ["N", 0.1667, 0.1667, 0.1222], ["N", 0.3333, 0.5, 0.1222], ["N", 0.5, 0.8333, 0.1222], ["N", 0.5, 0.3333, 0.1222], ["N", 0.6667, 0.6667, 0.1222], ["N", 0.8333, 1.0, 0.1222], ["N", 0.6667, 0.1667, 0.1222], ["N", 0.8333, 0.5, 0.1222], ["N", 0.0, 0.8333, 0.1222], ["N", 1.0, 0.3333, 0.1222], ["Ga", 0.1667, 0.6667, 0.1631], ["Ga", 0.3333, 1.0, 0.1631], ["Ga", 0.1667, 0.1667, 0.1631], ["Ga", 0.3333, 0.5, 0.1631], ["Ga", 0.5, 0.8333, 0.1631], ["Ga", 0.5, 0.3333, 0.1631], ["Ga", 0.6667, 0.6667, 0.1631], ["Ga", 0.8333, 1.0, 0.1631], ["Ga", 0.6667, 0.1667, 0.1631], ["Ga", 0.8333, 0.5, 0.1631], ["Ga", 0.0, 0.8333, 0.1631], ["Ga", 1.0, 0.3333, 0.1631], ["N", 0.0, 0.5, 0.1765], ["N", 0.1667, 0.8333, 0.1765], ["N", 0.0, 0.0, 0.1765], ["N", 0.1667, 0.3333, 0.1765], ["N", 0.3333, 0.6667, 0.1765], ["N", 0.3333, 0.1667, 0.1765], ["N", 0.5, 0.5, 0.1765], ["N", 0.6667, 0.8333, 0.1765], ["N", 0.5, 0.0, 0.1765], ["N", 0.6667, 0.3333, 0.1765], ["N", 0.8333, 0.6667, 0.1765], ["N", 0.8333, 0.1667, 0.1765], ["Ga", 0.0, 0.5, 0.2175], ["Ga", 0.1667, 0.8333, 0.2175], ["Ga", 0.0, 0.0, 0.2175], ["Ga", 0.1667, 0.3333, 0.2175], ["Ga", 0.3333, 0.6667, 0.2175], ["Ga", 0.3333, 0.1667, 0.2175], ["Ga", 0.5, 0.5, 0.2175], ["Ga", 0.6667, 0.8333, 0.2175], ["Ga", 0.5, 0.0, 0.2175], ["Ga", 0.6667, 0.3333, 0.2175], ["Ga", 0.8333, 0.6667, 0.2175], ["Ga", 0.8333, 0.1667, 0.2175], ["N", 0.1667, 0.6667, 0.2309], ["N", 0.3333, 1.0, 0.2309], ["N", 0.1667, 0.1667, 0.2309], ["N", 0.3333, 0.5, 0.2309], ["N", 0.5, 0.8333, 0.2309], ["N", 0.5, 0.3333, 0.2309], ["N", 0.6667, 0.6667, 0.2309], ["N", 0.8333, 1.0, 0.2309], ["N", 0.6667, 0.1667, 0.2309], ["N", 0.8333, 0.5, 0.2309], ["N", 0.0, 0.8333, 0.2309], ["N", 1.0, 0.3333, 0.2309], ["H", 0.3333, 1.0, 0.2523], ["H", 0.1667, 0.1667, 0.2523], ["H", 0.3333, 0.5, 0.2523], ["H", 0.5, 0.8333, 0.2523], ["H", 0.6667, 0.6667, 0.2523], ["H", 0.6667, 0.1667, 0.2523], ["H", 0.8333, 0.5, 0.2523], ["H", 0.0, 0.8333, 0.2523], ["H", 1.0, 0.3333, 0.2523], ["O", 0.7706, 0.8728, 0.8648], ["Y", 0.2328, 0.8964, 0.68], ["O", 0.8643, 0.4039, 0.7909], ["N", 0.829, 0.4397, 0.916], ["N", 0.1631, 0.836, 0.9557], ["Y", 0.3347, 0.8441, 0.9334], ["N", 0.53, 0.7718, 0.9111], ["Al", 0.5107, 0.6929, 0.9476], ["N", 0.9386, 0.0433, 0.6794], ["O", 0.065, 0.4494, 0.8616], ["Al", 0.0163, 0.6646, 0.6409], ["O", 0.1602, 0.3047, 0.9599], ["O", 0.9919, 0.4927, 0.9622], ["N", 0.1555, 0.3328, 0.6256], ["Al", 0.7572, 0.5783, 0.7211], ["Al", 0.8193, 0.2686, 0.7655], ["Y", 0.0294, 0.394, 0.8178], ["N", 0.3408, 0.6704, 0.959], ["O", 0.7036, 0.9717, 0.8148], ["Al", 0.2964, 0.4854, 0.6943], ["O", 0.2878, 0.4773, 0.9007], ["N", 0.8122, 0.7464, 0.9121], ["Y", 0.0462, 0.5967, 0.7659], ["Y", 0.5693, 0.0956, 0.8109], ["O", 0.4619, 0.6964, 0.8083], ["N", 0.6181, 0.3328, 0.6313], ["Al", 0.507, 0.1591, 0.95], ["Y", 0.69, 0.9572, 0.7667], ["Al", 0.8251, 0.354, 0.9489], ["O", 0.8646, 0.6733, 0.6291], ["Y", 0.5089, 0.819, 0.6493], ["O", 0.5053, 0.0053, 0.9638], ["Y", 0.9971, 0.0466, 0.7988], ["O", 0.8026, 0.8285, 0.7812], ["Al", 0.7932, 0.0647, 0.693], ["O", 0.1598, 0.8185, 0.628], ["O", 0.322, 0.1478, 0.6268], ["N", 0.2844, 0.4094, 0.7289], ["Y", 0.6816, 0.0187, 0.9335], ["O", 0.0217, 0.5146, 0.6269], ["O", 0.4347, 0.104, 0.6747], ["O", 0.8177, 0.5828, 0.756], ["O", 0.0585, 0.6685, 0.676], ["O", 0.5767, 0.3968, 0.8879], ["O", 0.7845, 0.4932, 0.6934], ["O", 0.208, 0.0676, 0.7937], ["Y", 0.623, 0.7517, 0.7085], ["Y", 0.6524, 0.4897, 0.9301], ["Al", 0.4187, 0.368, 0.7188], ["O", 0.9028, 0.1747, 0.778], ["Y", 0.6059, 0.48, 0.6656], ["N", 0.3422, 0.9118, 0.7205], ["Y", 0.3424, 0.2893, 0.8047], ["O", 0.0197, 0.0107, 0.6239], ["Al", 0.3584, 0.7585, 0.7248], ["O", 0.5131, 0.536, 0.9582], ["O", 0.7968, 0.9814, 0.7258], ["O", 0.3663, 0.377, 0.6785], ["O", 0.3207, 0.6915, 0.8602], ["O", 0.3913, 0.6755, 0.6935], ["O", 0.4157, 0.2147, 0.7303], ["O", 0.9709, 0.9692, 0.9615], ["Al", 0.4045, 0.6403, 0.8856], ["Y", 0.3695, 0.5632, 0.7689], ["O", 0.5454, 0.6272, 0.8691], ["O", 0.9756, 0.8913, 0.8292], ["Y", 0.1454, 0.8455, 0.8172], ["O", 0.826, 0.1984, 0.9603], ["N", 0.5819, 0.5317, 0.7145], ["O", 0.2221, 0.6221, 0.7432], ["O", 0.6904, 0.8827, 0.6229], ["Al", 0.335, 0.7297, 0.8229], ["Y", 0.0797, 0.2738, 0.7463], ["Y", 0.1635, 0.1833, 0.653], ["O", 0.4916, 0.0025, 0.6269], ["Y", 0.6885, 0.2698, 0.8865], ["O", 0.3717, 0.9066, 0.82], ["N", 0.6539, 0.3262, 0.9615], ["O", 0.1229, 0.973, 0.7029], ["Y", 0.1747, 0.2949, 0.872], ["N", 0.6787, 0.8383, 0.9607], ["O", 0.3646, 0.3611, 0.8476], ["Al", 0.8236, 0.8134, 0.9488], ["O", 0.6366, 0.694, 0.6637], ["O", 0.0895, 0.7556, 0.8627], ["O", 0.1416, 0.4491, 0.676], ["Y", 0.157, 0.1183, 0.9397], ["O", 0.0265, 0.195, 0.8353], ["O", 0.4954, 0.4669, 0.7804], ["Y", 0.9868, 0.6616, 0.9313], ["O", 0.827, 0.6627, 0.9629], ["Al", 0.1391, 0.6285, 0.8717], ["Y", 0.8154, 0.0861, 0.8548], ["Y", 0.6735, 0.756, 0.8243], ["O", 0.6189, 0.938, 0.6849], ["O", 0.7214, 0.2114, 0.8439], ["O", 0.5251, 0.104, 0.9162], ["Y", 0.6762, 0.4501, 0.7938], ["O", 0.6685, 0.5496, 0.832], ["O", 0.0473, 0.0559, 0.7469], ["O", 0.5185, 0.2567, 0.8093], ["Al", 0.8898, 0.7701, 0.7596], ["N", 0.1058, 0.0965, 0.8948], ["O", 0.1672, 0.6561, 0.909], ["Y", 0.1725, 0.4834, 0.9378], ["O", 0.0586, 0.8071, 0.7697], ["N", 0.6385, 0.1307, 0.762], ["O", 0.5069, 0.7751, 0.7448], ["Y", 0.8453, 0.8639, 0.6477], ["O", 0.3203, 0.6431, 0.6272], ["O", 0.7817, 0.2155, 0.6951], ["N", 0.1559, 0.6324, 0.8069], ["O", 0.948, 0.3818, 0.7395], ["O", 0.356, 0.1643, 0.9604], ["O", 0.8543, 0.777, 0.7225], ["Al", 0.6755, 0.762, 0.8928], ["Y", 0.2323, 0.0162, 0.7456], ["Al", 0.1644, 0.4871, 0.6394], ["O", 0.7809, 0.131, 0.8966], ["Al", 0.5395, 0.4675, 0.8589], ["O", 0.1864, 0.3611, 0.7873], ["Y", 0.5468, 0.1193, 0.7146], ["Al", 0.9635, 0.9724, 0.7135], ["Y", 0.9426, 0.4342, 0.6939], ["Y", 0.9829, 0.8854, 0.8753], ["Al", 0.4791, 0.1528, 0.6401]]}, "definitions": "The barrier for holes is the channel's valence edge less the insulator's, and that for electrons is the insulator's conduction edge less the channel's. By our own rule, the glass's valence edge passes over one filled level for every 20 anions, which in oxides usually puts it 0.2 to 0.7 eV under the highest, and with nitrogen can put it further. Its conduction edge passes over up to as many empty levels that are spread over fewer than ten atoms.", "run_times": ["r²SCAN and HSE06 on the channel's crystal (4 atoms): 11 s on 16 vCPUs (Intel Xeon).", "melt, quench and vibrations of the glass with PET-MAD, 6 runs (111 atoms): 3,149 to 3,688 s each on 4 vCPUs (AMD EPYC).", "r²SCAN relaxation of the glass in the DFT code, 6 runs (111 atoms): 101 to 685 s each on 16 vCPUs (AMD EPYC, Intel Xeon).", "levels of the glass in the DFT code, once with HSE06 and twice with dielectric-dependent PBE0, 6 runs (111 atoms): 219 to 407 s each on 16 vCPUs (AMD EPYC, Intel Xeon).", "melt and quench of the insulator on the channel with PET-MAD, 10 runs (294 atoms): 663 to 2,223 s each on 16 vCPUs (AMD EPYC, Intel Xeon).", "r²SCAN relaxation of the stack in the DFT code, 10 runs (384 atoms): 368 to 1,001 s each on 16 vCPUs (AMD EPYC, Intel Xeon)."]}